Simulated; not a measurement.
{"formula": "La3Ag", "space_group": "Imm2", "property": "plasma frequency and Fermi velocity", "method": {"name": "r²SCAN", "program": "The DFT code and BoltzTraP2 26.3.1", "known_error": "In our tests on 28 metals, its plasma frequencies missed the measured ones by 13% in the median and were mostly too high, most of all in the magnets Fe and FeSn, at 1.7 and 2.6 times the measured."}, "notes": ["BoltzTraP2 interpolated the bands from 249 irreducible k-points. The sums over the Fermi surface are at 300 K, without spin–orbit coupling. The plasma frequency is Drude's, unscreened. All electrons are taken to have one mean free path λ, which isn't calculated. Correlations that make electrons heavier are left out."], "caution": "The crystal's structure or ground state is in some doubt; see the notes after the results.", "structure": {"cell": {"a": 3.744, "b": 11.526, "c": 5.941}, "sites": [["La", "2a", 0, 0, 0], ["La", "4d", 0, 0.2105, 0.4109], ["Ag", "2b", 0, 0.5, 0.0581]], "relaxed_in": "r²SCAN", "starting_structure": "a calculated one from the Alexandria database"}, "values": {"plasma_frequency_eV": 2.5, "rms_fermi_velocity_1e5_m_per_s": 2.95, "resistivity_times_mean_free_path_1e-16_ohm_m2": 25.2, "lowest_plasma_frequency_eV": 2.27, "highest_plasma_frequency_eV": 2.76, "resistivity_times_mean_free_path_along_best_axis_1e-16_ohm_m2": 20.4, "resistivity_times_mean_free_path_along_worst_axis_1e-16_ohm_m2": 29.7}, "ground_state": {"method": "r²SCAN", "program": "dft", "energy_above_hull_meV_per_atom": 28, "magnetic_order": "none"}, "notes_on_the_results": {"notes": ["The plasma frequency is 2.76 eV along b, 2.46 along c and 2.27 along a, with a root mean square of 2.50. On their own k-mesh, these sums have 0.89 states per eV and atom at the Fermi level.", "The resistivity times λ is 20.4 × 10⁻¹⁶ Ω m² along b, 27.4 along c and 29.7 along a, with a harmonic mean of 25.2.", "The remaining notes are on the crystal's structure and ground state.", "Another structure of this formula, one from Alexandria in space group P4/mmm, lies 7 meV per atom below the crystal."]}, "run_times": {"this_property": ["r²SCAN single point with band energies, 3 runs (4 atoms, 432 k-points): from 36 s (bands at 112 k-points) to 72 s (bands at 320 k-points) on 4 vCPUs (Intel Xeon), summing to 2.6 min.", "BoltzTraP2, band interpolation and Boltzmann transport, 2 runs (4 atoms, 4 bands): 3 s (112 irreducible k-points) and 3 s (249 irreducible k-points) on 4 vCPUs (AMD EPYC).", "Together these used 11 vCPU-minutes."]}}